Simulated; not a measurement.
{"formula": "Y3MgFe8", "space_group": "R3m", "property": "orbital make-up of the electronic states", "method": {"name": "r²SCAN, with Löwdin's projections of the states", "program": "our DFT code", "known_error": "In our tests on 61 crystals, our DFT code and VASP agreed within 0.05 eV on a centre and 1 point on a share nine times in ten, but another choice of orbitals often changes a share by 10 to 60% of itself, and typically moves a centre by 0.1 eV, or by 0.3 for an early metal's d and 0.7 for a metal's p."}, "notes": ["Our DFT code projects the states on free atoms' orbitals, made orthogonal by Löwdin's method, and our own script averages over energy, so counts and shares are approximate.", "A shell's centre is the mean energy of the middle 80% of its filled states, over all its element's atoms, and its marks are the means around their 10% and 90% points. Its count includes its share of the bonds, so a formally empty shell has one too.", "Energies are from the Fermi level, and states are counted down to −12 eV, or −17 for Y 4d. A shell may have gaps between its marks, so its centre is a mean and needn't be a level. Weight in a distant band can pull a mark far out, and the centre too.", "Densities of states are of both spins, and are converged to about 5%, except beside narrow peaks and in dips. Those at the Fermi level are averaged over about 0.1 eV, so beside a steep edge they take in its tail.", "The rest of the states lies in shells that aren't named, such as most elements' outer s, or in no orbital, as between the atoms. Most metals' empty p shells aren't projected on, so their neighbours' counts and shares take in part of that weight.", "The d shell of Y is wide enough to take in part of the neighbours' states, so its weight in the filled states and at the Fermi level can be too high.", "The remaining notes are on the crystal's structure and ground state.", "r²SCAN puts the magnetic metals Cr, Fe and Co too low in energy beside many of their compounds, so one that has been made can seem unstable, most of all where that element is among its competing phases.", "r²SCAN can give a metal moments that are too large, or that the real one lacks, and can choose the wrong order."], "structure": {"cell": {"a": 5.16, "c": 25.255}, "sites": [["Y", "3a", 0, 0, 0], ["Y", "3a", 0, 0, 0.1264], ["Y", "3a", 0, 0, 0.5049], ["Mg", "3a", 0, 0, 0.6284], ["Fe", "3a", 0, 0, 0.3155], ["Fe", "3a", 0, 0, 0.8147], ["Fe", "9b", 0.1654, 0.8346, 0.3972], ["Fe", "9b", 0.1665, 0.8335, 0.899]], "relaxed_in": "r²SCAN", "starting_structure": "a calculated one from the Alexandria database"}, "values": {"filled_shells": {"Y 4d": {"electrons_per_atom": 2.5, "centre_eV": -1.91, "lower_mark_eV": -4.1, "upper_mark_eV": -0.4}, "Fe 3d": {"electrons_per_atom": 6.8, "centre_eV": -2.18, "lower_mark_eV": -3.7, "upper_mark_eV": -0.6}}, "states_at_the_fermi_level_per_eV_per_atom": 0.64, "mean_states_per_eV_per_atom_in_ranges_from_the_fermi_level": {"−1.5 to 0 eV": 1.29, "−0.3 to 0 eV": 0.92, "0 to 0.3 eV": 0.62, "0 to 1.5 eV": 0.65}, "shares_at_the_fermi_level_percent": {"Fe 3d": 60, "Y 4d": 17, "the rest": 22}, "states_at_the_fermi_level_per_eV_per_atom_of_its_element": {"Y 4d": 0.45, "Fe 3d": 0.58}}, "ground_state": {"method": "r²SCAN", "program": "our DFT code", "energy_above_hull_meV_per_atom": 89, "magnetic_order": "ferrimagnetic"}, "notes_on_the_results": {"notes": ["Within 1.5 eV of the Fermi level the density of states, per eV and atom and averaged over about 0.1 eV, is highest (2.11) at −0.75 eV. It stays above half of that from −1.13 to −0.28 eV. Within 1.5 eV of the Fermi level it is lowest (0.47) at +0.55 eV."]}, "run_times": {"this_property": ["Our DFT code, r²SCAN single point with density of states (12 atoms, 8×8×8 k-mesh, 15×15×15 k-mesh for the density of states, spin-polarised): 3.3 min on 16 vCPUs (AMD EPYC)."]}}